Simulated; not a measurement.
{"formula": "IrAuSn4", "space_group": "P4/mmm", "property": "plasma frequency and Fermi velocity", "method": {"name": "r²SCAN", "program": "The DFT code and BoltzTraP2 26.3.1", "known_error": "In our tests on 28 metals, its plasma frequencies missed the measured ones by 13% in the median and were mostly too high, most of all in the magnets Fe and FeSn, at 1.7 and 2.6 times the measured."}, "notes": ["BoltzTraP2 interpolated the bands from 904 irreducible k-points. The sums over the Fermi surface are at 300 K, without spin–orbit coupling. The plasma frequency is Drude's, unscreened. All electrons are taken to have one mean free path λ, which isn't calculated. Correlations that make electrons heavier are left out.", "The remaining notes are on the crystal's structure and ground state.", "r²SCAN puts grey tin, the reference for Sn, about 0.1 eV per atom too far below white tin, the metal (against the real difference in Mehl et al., arXiv:2010.07168). So a metal's formation energy can be about 0.1 eV too high for each Sn atom, as our fit to measured intermetallics also finds, with a wide scatter. That changes its energy above the hull only where elemental Sn is a competing phase."], "values": {"plasma_frequency_eV": 5.13, "rms_fermi_velocity_1e5_m_per_s": 8.14, "resistivity_times_mean_free_path_1e-16_ohm_m2": 16.2, "lowest_plasma_frequency_eV": 4.88, "highest_plasma_frequency_eV": 5.6, "resistivity_times_mean_free_path_along_best_axis_1e-16_ohm_m2": 13.5, "resistivity_times_mean_free_path_along_worst_axis_1e-16_ohm_m2": 18.1}, "structure": {"cell": {"a": 4.603, "c": 6.552}, "sites": [["Ir", "1a", 0, 0, 0], ["Au", "1d", 0.5, 0.5, 0.5], ["Sn", "4i", 0, 0.5, 0.2382]], "relaxed_in": "r²SCAN", "starting_structure": "a calculated one from the Alexandria database"}, "ground_state": {"method": "r²SCAN", "program": "dft", "energy_above_hull_meV_per_atom": 27, "magnetic_order": "none"}, "notes_on_the_results": {"notes": ["The plasma frequency is 4.88 eV in the ab plane and 5.60 along c, with a root mean square of 5.13. On their own k-mesh, these sums have 0.35 states per eV and atom at the Fermi level.", "The resistivity times λ is 18.1 × 10⁻¹⁶ Ω m² in the ab plane and 13.5 along c, with a harmonic mean of 16.2."]}, "run_times": {"this_property": ["r²SCAN single point with band energies, 2 runs (6 atoms, 288 k-points): 13 s (bands at 60 k-points) and 16 s (bands at 144 k-points) on 4 vCPUs (AMD EPYC).", "r²SCAN single point with band energies, 5 runs (6 atoms, 288 k-points): from 9 s (bands at 320 k-points) to 16 s (bands at 904 k-points) on 16 vCPUs (AMD EPYC), summing to 55 s.", "BoltzTraP2, band interpolation and Boltzmann transport, 4 runs (6 atoms, 4 bands): from 12 s (60 irreducible k-points) to 22 s (904 irreducible k-points) on 4 vCPUs (AMD EPYC), summing to 64 s.", "Together these used 21 vCPU-minutes."]}}